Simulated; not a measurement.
{"material": "amorphous Zn₇₀Zr₂₂In₈ oxide", "nominal_atomic_percent": {"In": 3.54, "O": 55.75, "Zn": 30.97, "Zr": 9.73}, "how_its_cells_were_made": "The learned potential PET-MAD-S 1.6 cooled 6 melts of about 102 atoms (starting temperature 3300 to 4000 K) at 73 to 89 K/ps, with its pressure corrected to DFT's, to 45% of their starting temperature, and then to 300 K in a few ps. VASP, in r²SCAN+rVV10 without spin, then relaxed each glass's atoms and volume at 0 K. Springs kept the hot anions from pairing. So fast a quench leaves more disorder than a real glass has, and the composition may really crystallise or unmix.", "cell": "Number 5 of 6. One cell's values scatter about the glass's.", "atoms_in_the_cell": {"In": 4, "O": 57, "Zn": 31, "Zr": 10}, "structure": {"method": "A learned potential's quench, last relaxed in r²SCAN+rVV10 by our DFT code.", "cubic_cell_side_angstrom": 10.874, "positions_angstrom": {"In": [[5.13, 10.23, 9.65], [7.59, 4.47, 8.15], [3.19, 5.12, 3.29], [0.37, 0.81, 10.44]], "O": [[7.69, 7.0, 4.45], [9.07, 8.67, 8.97], [4.8, 5.85, 0.33], [5.17, 5.84, 3.1], [7.57, 5.9, 9.79], [4.13, 8.85, 0.27], [10.61, 7.69, 2.8], [2.02, 0.67, 0.83], [8.55, 5.66, 6.62], [7.45, 10.11, 10.58], [1.0, 4.43, 4.01], [3.15, 10.17, 8.92], [2.49, 6.85, 4.81], [10.58, 0.44, 4.36], [6.79, 7.71, 1.35], [9.24, 7.51, 0.6], [8.43, 9.48, 3.19], [3.44, 2.93, 10.54], [4.81, 8.47, 3.46], [8.4, 5.4, 2.53], [2.63, 6.78, 1.92], [1.02, 8.29, 10.44], [5.23, 1.08, 10.81], [1.46, 1.81, 6.21], [8.27, 9.28, 6.5], [10.7, 5.02, 0.59], [4.42, 0.38, 2.52], [3.17, 9.99, 5.85], [7.6, 3.61, 0.78], [10.41, 2.49, 2.54], [6.11, 8.47, 8.95], [6.49, 0.43, 8.29], [1.05, 8.97, 7.07], [3.91, 4.24, 7.96], [7.47, 0.81, 4.63], [7.46, 1.21, 1.8], [10.36, 10.62, 1.16], [1.19, 4.75, 7.26], [9.65, 3.48, 5.37], [3.56, 4.1, 5.1], [8.92, 1.25, 9.71], [5.76, 6.36, 6.34], [2.46, 3.96, 1.74], [6.57, 3.27, 6.71], [3.68, 1.52, 7.64], [6.35, 3.26, 9.44], [0.18, 10.81, 8.58], [7.29, 3.32, 3.88], [9.02, 0.96, 6.84], [9.56, 3.89, 8.54], [5.06, 3.01, 2.35], [4.94, 1.36, 5.07], [2.1, 1.82, 3.41], [3.32, 7.46, 8.0], [0.87, 2.47, 9.18], [2.06, 9.61, 2.93], [1.82, 5.54, 9.89]], "Zn": [[5.01, 4.48, 6.34], [8.82, 5.26, 0.53], [0.52, 4.1, 2.11], [10.76, 8.73, 1.08], [2.7, 5.69, 8.23], [3.23, 4.78, 0.06], [1.16, 6.53, 0.55], [10.22, 4.72, 6.86], [3.11, 10.02, 1.37], [0.81, 0.24, 2.69], [10.09, 2.02, 8.11], [2.55, 8.12, 6.24], [5.2, 7.39, 7.77], [6.17, 4.74, 10.69], [5.67, 7.13, 4.57], [4.52, 2.62, 9.04], [8.58, 2.85, 2.41], [0.1, 8.75, 8.7], [2.24, 2.99, 7.74], [3.2, 2.14, 5.04], [2.77, 8.4, 9.64], [5.54, 1.4, 6.89], [8.41, 10.44, 1.47], [1.57, 7.78, 3.37], [7.98, 7.44, 6.35], [0.31, 4.26, 9.71], [6.43, 4.51, 2.55], [8.31, 4.99, 4.62], [8.0, 2.41, 5.7], [1.85, 5.21, 5.58], [3.74, 10.03, 4.04]], "Zr": [[8.9, 10.42, 4.93], [0.37, 2.45, 4.48], [7.64, 7.98, 10.29], [8.58, 7.46, 2.64], [3.41, 2.1, 1.46], [4.77, 7.45, 1.68], [5.96, 1.47, 3.34], [8.38, 10.52, 8.34], [2.09, 10.83, 7.33], [7.13, 1.72, 10.65]]}}, "density": {"method": "The volume that VASP's r²SCAN+rVV10 gave after the learned potential's quench.", "known_error": "It was 4% from the measured density (root mean square) in 45 oxide glasses and dense films.", "g_per_cm3": 5.57}, "thermal_conductivity": {"method": "Calculated by the harmonic theory of Allen and Feldman, in r²SCAN+rVV10 without spin, by our plane-wave PAW DFT code. That relaxed the cell's atoms again at its volume, to 0.003 eV/Å, and found its force constants by perturbation theory, at 500 eV and Γ. They were interpolated to 4×4×4 wavevectors, with the long-ranged forces of the Born charges. A mode's diffusivity sums its couplings to the others by the heat flux, and we gave that sum's delta function a Gaussian's standard deviation of 0.93 meV, which is four spacings of the lower half of the modes. The modes have Bose–Einstein statistics, and the structure is frozen at every temperature. Anharmonicity, the long free paths of sound waves, any electrons' heat and a film's interfaces are left out.", "known_error": "It usually reads low, and it failed its check on films. For about 55 bulk oxide glasses at room temperature, it gave a median 0.8 of the measured value, and 0.65 to 1.1 for eight in ten. About a quarter of those were measured as diffusivities, which we multiplied by our own heat capacities. For 19 oxide and nitride films the median was 0.8 too, but that range was 0.5 to 1.6, and it predicted the changes between one laboratory's films no better than assuming none. In–Zn and In–Ga–Zn oxides read 0.45 to 0.75, and no oxide of Hf or Zr could be checked. Other temperatures are nearly unchecked, and the cold values can be much lower still, as Si₃N₄'s was at 100 K.", "cautions": ["Some of these results are doubtful; see the notes after them."], "at_300_k_w_per_m_k": 0.867, "along_x_y_and_z_at_300_k_w_per_m_k": [0.843, 0.883, 0.874], "by_temperature_w_per_m_k": {"100 K": 0.491, "150 K": 0.645, "200 K": 0.748, "250 K": 0.819, "300 K": 0.867, "400 K": 0.925, "500 K": 0.956, "600 K": 0.974}, "notes_on_the_results": {"cautions": ["In this cell, some interpolated modes away from Γ are imaginary, and are left out."]}}, "dielectric_response": {"method": "Perturbation theory in r²SCAN+rVV10 by our DFT code, on a shifted 2×2×2 mesh, with the ions' part from the harmonic modes at Γ. One soft mode can dominate that part in a cell.", "known_error": "These weren't themselves checked against measurements. In 356 oxide cells both constants were a median 2% above those of a method in VASP, whose static constant erred by about 25% against measured oxides. That one was 1.6 to 1.8 times too high for five of nine films with much La or Zr, and only 0.4 to 0.6 of the four highest measured constants, those of Nb₂O₅, SrTa₂O₆, LaLuO₃ and a bismuth borate.", "electronic_dielectric_constant": 4.26, "static_dielectric_constant": 19.1, "mean_born_charges_e": {"In": 3.27, "O": -2.26, "Zn": 2.11, "Zr": 5.03}}, "run_times": ["r²SCAN+rVV10 relaxation, perturbation theory with a field and Allen–Feldman sums in our DFT code (102 atoms): 639 s on 16 vCPUs (AMD EPYC)."]}